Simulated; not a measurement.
{"molecule": "SnMe(OMe)", "what": "The cross section and rate for the ionisation of methoxo(methyl)tin by electrons, with its polarisability, in the gas", "formula": "C2H6OSn", "ligands": {"Me": "methyl", "OMe": "methoxo"}, "about": "Each species is calculated as one molecule in vacuum, in its lowest form found. Molecules are chosen to fill series, and some have never been made.", "series": ["The ions of MMe(OMe), in the gas", "The ions of Sn(OMe)X, in the gas", "The ions of SnMeX, in the gas", "The ions of SnMeₙ(OMe), in the gas", "The ions of SnMe₂₋ₙ(OMe)ₙ, in the gas", "The ions of SnMe(OMe)ₙ, in the gas"], "method": {"structure": "The lowest form found of the neutral, a singlet, from starts that the learned potential OrbMol-v2 proposed. It was relaxed in ωB97X-D3(BJ), in PySCF.", "cross_section": "The binary-encounter-Bethe (BEB) model of Kim and Rudd (Phys. Rev. A 50, 3954), a formula with no fitted constant, on the binding and kinetic energies of Hartree–Fock orbitals from PySCF 2.15.1. Those are in def2-TZVP. The level with the largest share (94%) of the orbital that ωB97X-D3(BJ)'s ion lacks is moved to ωB97M-V's vertical ionisation energy, as is any that lies above that, and the others keep Hartree–Fock's energies, which are often too deep. The rates depend strongly on those levels, so they're rougher than the peak. It's the total over all the ions that a collision gives, but leaves out excitation followed by autoionisation. Orbitals of like energies are listed together. Atoms beyond Ne have that basis uncontracted, and SBKJC core potentials, after Huo and Kim (Chem. Phys. Lett. 319, 576). Ionisation from those cores is left out.", "on_G₀W₀'s_levels": "The same sum, on ωB97X-D3(BJ)'s orbitals in that basis, with their binding energies from PySCF's G₀W₀ (density-fitted, by analytic continuation), and with no level moved. Each estimates a band of the photoelectron spectrum, without spin–orbit coupling, though beyond about 20 eV a real band often breaks up into satellites. Levels that DFT puts deeper than 40 eV only keep DFT's energies, and are marked so. A level's make-up is Löwdin's, in the free atoms' orbitals.", "dipole_and_polarisability": "ωB97M-V without its VV10 term, in PySCF, with all electrons in x2c-TZVPPall and diffuse functions. The polarisability is the electronic part alone, from the dipole in small static fields."}, "checks_against_measurements": ["On 13 measured peak cross sections of main-group molecules (etchants, CO2 and halides of Si, Ga, Ge and Sn), BEB on Hartree–Fock's levels is off by a mean of 1.54 Å² (20.6%), and it misses the limits that were set beforehand (20% in values, 50% in their differences, and 85% of those with the right sign). Its mean signed error is -9.8%, and its largest is 3.71 Å². Its differences between related molecules are 38% off, and 10 of the 11 that are clearly not zero have the right sign. On those 13, BEB on G₀W₀'s levels is off by 22.7%, and misses the limits too. On 7 more (alcohols, oxides of nitrogen and C2H2), which are too few to judge, the two are off by 12.5% and 20.6%, or 16.1% and 19.5% with a rough value for SiMe4.", "The rates, and the cross sections away from the peak, aren't checked.", "On 240 measured photoelectron bands up to 20 eV, of 50 small closed-shell molecules with no metal (matched in order), G₀W₀ is off by a mean of 0.24 eV (1.6%) and at most 1.0 eV, which passes the limit of 3% that was set beforehand. On 58 measured first bands of closed shells, many with heavy atoms, G₀W₀ is off by a mean of 0.15 eV (1.3%) and at most 0.5 eV, which passes the limit of 3% that was set beforehand. Radicals' aren't checked.", "On 16 measured polarisabilities (of hydrides, halides, three metallocenes and OsO4), ωB97M-V is off by a mean of 0.31 Å³ (3.6%), which passes the limit of 6% that was set beforehand, as do its trends. It had no case like this one, so this counts as unchecked."], "vertical_ionisation_energy_eV": {"ωB97M-V": 8.39, "PBE0-D3(BJ)": 8.25, "r²SCAN-D4": 8.17, "B2GP-PLYP-D3(BJ)": 8.35, "CCSD(T)": 8.44}, "Hartree–Fock_orbitals_[binding_eV,kinetic_eV,electrons]": [[8.5, 19.6, 2, "moved to the ionisation energy"], [11.4, 50.6, 2], [11.6, 43.1, 2], [13.5, 32.3, 2], [14.7, 24.9, 4], [15.9, 38.5, 2], [16.2, 32.7, 2], [17.5, 33.6, 2], [24.2, 41.1, 2], [25.1, 32.1, 2], [35.2, 68.9, 2], [305.5, 436.0, 4], [558.3, 794.5, 2]], "BEB_cross_section_Å²": {"10 eV": 0.437, "12 eV": 1.03, "15 eV": 2.23, "20 eV": 4.8, "30 eV": 8.33, "50 eV": 11.0, "70 eV": 11.5, "100 eV": 11.0, "200 eV": 8.63, "500 eV": 5.0, "1000 eV": 3.02}, "its_peak": {"eV": 70, "Å²": 11.5}, "BEB_rate_coefficient_for_Maxwellian_electrons_m³_per_s": {"kT = 2 eV": {"value": 5.4e-16, "with_the_methods'_highest_and_lowest_ionisation_energies": [5.3e-16, 6.2e-16]}, "kT = 3 eV": {"value": 3.4e-15, "with_the_methods'_highest_and_lowest_ionisation_energies": [3.4e-15, 3.7e-15]}, "kT = 5 eV": {"value": 1.9e-14, "with_the_methods'_highest_and_lowest_ionisation_energies": [1.9e-14, 2e-14]}, "kT = 10 eV": {"value": 8.7e-14, "with_the_methods'_highest_and_lowest_ionisation_energies": [8.7e-14, 8.9e-14]}}, "on_G₀W₀'s_levels": {"G₀W₀_levels_[binding_eV,kinetic_eV,electrons,make-up]": [[8.5, 24.0, 2, "33% Sn 5p, 24% C 2p"], [10.1, 52.0, 2, "70% O 2p"], [10.6, 45.7, 2, "51% O 2p, 24% C 2p"], [12.7, 35.5, 2, "32% C 2p, 24% O 2p"], [13.9, 24.8, 4, "57% C 2p, 35% H 1s"], [14.8, 35.8, 2, "44% C 2p, 27% O 2p"], [15.1, 31.5, 2, "51% C 2p, 25% H 1s"], [16.1, 32.1, 2, "34% O 2p, 27% C 2p"], [21.6, 42.6, 2, "39% C 2s, 34% H 1s"], [22.0, 32.7, 2, "49% C 2s, 37% H 1s"], [29.7, 68.9, 2, "65% O 2s"], [279.5, 435.5, 4, "99% C 1s", "DFT's"], [522.1, 793.9, 2, "100% O 1s", "DFT's"]], "BEB_cross_section_Å²": {"10 eV": 0.358, "12 eV": 1.13, "15 eV": 2.56, "20 eV": 5.51, "30 eV": 9.4, "50 eV": 12.3, "70 eV": 12.7, "100 eV": 12.2, "200 eV": 9.46, "500 eV": 5.46, "1000 eV": 3.29}, "its_peak": {"eV": 68, "Å²": 12.7}, "BEB_rate_coefficient_for_Maxwellian_electrons_m³_per_s": {"kT = 2 eV": 5.7e-16, "kT = 3 eV": 3.8e-15, "kT = 5 eV": 2.1e-14, "kT = 10 eV": 9.8e-14}, "agreement": "Its first level, at 8.49 eV, is 1% above ωB97M-V's vertical ionisation energy. Its peak is 11% above that on Hartree–Fock's levels, and its rate at kT = 3 eV is 10% above theirs."}, "in_ωB97M-V": {"dipole_moment_D": 1.25, "mean_polarisability_Å³": 11.4}, "atoms_in_ωB97X-D3(BJ)_Å": "Sn 0.000 0.000 0.000; C -1.382 0.256 1.645; H -1.281 1.271 2.042; H -1.113 -0.437 2.447; H -2.422 0.086 1.358; C 2.867 0.463 0.690; O 1.540 0.444 1.163; H 3.303 1.459 0.831; H 3.477 -0.255 1.250; H 2.944 0.210 -0.378", "run_times": ["ωB97X-D3(BJ) relaxations of a neutral species, with its vibrations, and its single points in four functionals and with spin–orbit coupling, and its ions at that structure, its Hartree–Fock orbitals and its dipole in small fields, in PySCF (10 atoms): 494 s on 4 vCPUs (AMD EPYC).", "ωB97X-D3(BJ) single points of a neutral and its cation, with the neutral's Hartree–Fock orbitals and G0W0 levels, in PySCF (10 atoms): 22 s on 4 vCPUs (Intel Xeon)."]}